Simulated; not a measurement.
{"material": "amorphous SiO₂/largely crystalline HfO₂ with an oxide layer of 50% Gd and 50% Yb", "family": "dipole layers between amorphous silica and largely crystalline hafnia", "design": {"dopant": "Gd", "codopant": "Yb", "share": 50}, "added_cations_1e14_per_cm2": {"Gd": 3.63, "Yb": 3.63}, "method": "Learned potentials made this structure. NEP89 quenched the two films, and PET-MAD relaxed them, and then, with every mass set to 25 u, melted the middle of the stack at 5000 K, held it at 3200 K for 4.5 ps, cooled it to 1400 K in 9 ps and then to 100 K, and relaxed it. r²SCAN in VASP at 420 eV (PAW, Γ point, dipole correction) then relaxed it for up to 12 steps, towards 0.12 eV/Å. Atoms tagged 0 stayed where the potentials put them, and those tagged 2 moved as one body. A threshold shift is the vacuum step of a blank, which is the same stack with a layer of HfO₂, less this stack's. The learned potential is poor for open 4f shells, so it melted Y in place of Gd, and only the DFT relaxation tells the two apart. There Gd is trivalent, with its 4f electrons held in the core, so their levels are left out of the gap. The learned potential is poor for open 4f shells, so it melted Lu in place of Yb, and only the DFT relaxation tells the two apart. There Yb is trivalent, with its 4f electrons held in the core, so their levels are left out of the gap. Our DFT code has no PAW file of Eu, Gd or Yb with 4f in the core, so VASP calculated these cells. The undoped ones are our DFT code's.", "check_against_measurements": "This method missed its check: for six elements, differences between mean shifts were 0.32 V off, where 0.25 was allowed and predicting no change gives 0.44. That supports a large change's direction, and not its size. The other quantities are unchecked. Measured with Gd alone, in other stacks: about −0.35 V from a cap of unknown dose, though +0.11 V without the gate's silicon overlayer (Caraveo-Frescas et al., Applied Physics Letters, 2012). No measured shift was compared for Yb.", "limits": "There is no silicon channel, gate metal or fixed charge, and the layer was put at the interface by hand. The potentials have no explicit long-range electrostatics. PET-MAD's energies favour large dipoles more than r²SCAN's do, so it probably exaggerates differences between layers. The slab's free faces can set its gap. The melt's height is fixed by an assumed volume for each oxide, which the added thickness mostly repeats.", "note": "This is one small glass. Its step scatters from glass to glass by 0.6 to 1.2 V, depending on the layer, so only the mean of many is a prediction. A state's shares are of its weight inside VASP's PAW spheres, and another division would give other shares.", "zero_of_the_shifts": "The blank only adds HfO₂ to HfO₂, which should shift nothing, yet its vacuum step lies 0.26 ± 0.05 V from that of the stack with no layer, for an unknown cause. So the zero of these shifts is unsure by about that much, and those from the blank were mostly more negative than the measured ones.", "threshold_shift_of_all_cells_V": {"mean": -0.424, "standard_error": 0.083, "cells": 128, "mean_from_the_stack_with_no_layer": -0.159}, "r2SCAN": {"vacuum_step_hafnia_less_silica_eV": -0.599, "slab_gap_eV": 3.842, "highest_filled_state_shares": {"Si": 0.0, "O": 0.95, "Hf": 0.05, "Yb": 0.0, "Gd": 0.0}, "lowest_empty_state_shares": {"Si": 0.02, "O": 0.2, "Hf": 0.61, "Yb": 0.09, "Gd": 0.09}, "threshold_shift_V": -0.805, "largest_force_left_eV_per_angstrom": 0.336, "dopants": {"Gd": {"effective_coordination_number": 5.49, "oxygen_bond_angstrom": 2.314, "share_of_its_oxygens_on_Si": 0.41, "share_of_its_oxygens_on_Hf": 0.73}, "Yb": {"effective_coordination_number": 5.0, "oxygen_bond_angstrom": 2.204, "share_of_its_oxygens_on_Si": 0.28, "share_of_its_oxygens_on_Hf": 0.78}}, "Si_O_Si_bridges": 42, "oxygens_on_one_Si": 12, "O_O_bonds": 0}, "structure_from_the_learned_potentials": {"cell_angstrom": [10.5, 10.5, 29.0], "elements": "Si O Si O O Si Si O Si O O O O Si O Si O O O O Si O Si O O Si Si Si O O O O Si O O Si O O O Si O O O Si O Si O O O O O O O Si Si O O O O O O O Si Si Si O Si O O Si O O O Hf O O O Hf Hf O Hf O O O O O O O O O O Hf O O O Hf O O O Hf O O O O O Hf O O O Hf O Hf O Hf Hf O Hf O O O O O Hf Hf O Hf Hf O O O Hf O Hf Hf O O Hf O O O Hf O Hf Hf O Yb O O O Gd O Gd Yb Yb O O Yb Gd O O Gd O O O", "tags": "00001100011011111111101000011110101011010100110101001100111000000000110012211121221212212221111111212211222122122122121112221111221221122122211111111111111111111111", "positions_angstrom": [[4.75, 7.036, 8.589], [2.42, 5.132, 5.843], [0.911, 1.338, 6.108], [9.968, 1.146, 5.339], [7.147, 1.206, 9.686], [7.066, 5.456, 9.211], [4.015, 5.354, 6.221], [6.361, 6.863, 8.799], [9.177, 10.267, 5.772], [10.029, 7.34, 9.468], [3.279, 2.059, 11.382], [8.077, 5.046, 7.942], [5.302, 3.116, 13.731], [4.263, 0.866, 10.987], [5.786, 4.695, 9.975], [8.402, 1.044, 10.761], [0.345, 4.942, 10.146], [1.979, 8.306, 12.67], [4.558, 0.829, 9.383], [1.604, 8.834, 9.879], [1.761, 4.908, 9.257], [4.184, 5.686, 7.83], [2.0, 9.332, 11.405], [8.884, 2.545, 8.054], [4.571, 6.675, 5.433], [6.017, 2.934, 6.196], [1.333, 4.062, 6.437], [4.142, 4.253, 13.62], [0.932, 10.447, 11.991], [2.598, 3.746, 13.725], [5.562, 0.832, 11.891], [9.097, 10.41, 7.412], [6.554, 2.687, 14.661], [2.568, 8.235, 5.452], [9.377, 4.46, 13.272], [8.727, 3.839, 7.081], [8.976, 2.412, 11.538], [2.621, 0.687, 14.96], [7.56, 3.459, 5.991], [9.69, 6.089, 10.439], [10.188, 4.301, 6.444], [4.448, 5.174, 12.311], [1.618, 2.688, 5.602], [0.97, 7.788, 8.805], [1.868, 6.445, 8.741], [9.226, 2.84, 13.091], [4.386, 8.223, 7.529], [9.519, 6.751, 11.951], [6.209, 0.022, 7.448], [9.691, 0.702, 9.816], [0.701, 8.116, 7.27], [10.209, 9.089, 5.252], [8.299, 10.377, 11.888], [9.084, 6.057, 13.436], [6.171, 10.5, 5.818], [0.667, 1.459, 7.708], [5.384, 8.892, 14.277], [3.009, 4.56, 10.218], [4.244, 6.854, 10.142], [5.818, 1.536, 5.357], [7.659, 10.104, 5.242], [1.819, 3.884, 7.958], [4.148, 8.184, 5.906], [5.887, 1.155, 8.558], [1.2, 8.951, 5.966], [4.926, 4.071, 5.804], [9.696, 1.158, 8.298], [5.078, 9.391, 5.317], [8.195, 5.498, 10.358], [4.395, 5.282, 10.675], [1.77, 10.483, 5.978], [5.759, 2.565, 7.767], [1.527, 7.845, 20.148], [4.223, 2.532, 23.334], [0.223, 9.536, 21.745], [4.198, 7.058, 19.08], [3.519, 1.774, 19.078], [1.023, 6.065, 19.398], [6.889, 7.782, 22.231], [10.468, 5.245, 16.21], [4.226, 6.031, 23.332], [3.08, 0.783, 23.755], [1.436, 0.319, 17.659], [5.522, 7.781, 23.703], [6.932, 1.023, 20.068], [0.225, 6.034, 21.745], [5.473, 9.535, 21.747], [6.952, 3.801, 15.782], [0.27, 4.282, 23.7], [7.999, 2.532, 21.942], [8.001, 6.032, 21.94], [1.672, 2.575, 19.012], [6.956, 7.548, 19.993], [6.994, 9.07, 17.196], [1.766, 4.286, 20.081], [5.732, 5.982, 19.651], [6.622, 4.193, 20.185], [4.915, 4.35, 18.293], [8.329, 4.282, 23.753], [8.157, 7.866, 18.407], [5.47, 2.533, 21.746], [3.081, 7.783, 23.754], [9.327, 9.442, 18.985], [9.656, 6.246, 18.772], [0.22, 2.531, 21.742], [9.475, 2.531, 23.33], [3.079, 4.283, 23.758], [2.201, 5.73, 17.781], [5.521, 4.281, 23.703], [9.477, 9.531, 23.333], [7.096, 5.884, 17.893], [9.474, 6.031, 23.33], [0.273, 0.783, 23.702], [5.626, 5.083, 16.647], [1.638, 4.282, 22.229], [2.751, 9.533, 21.943], [3.333, 7.528, 17.382], [5.473, 6.032, 21.746], [2.083, 2.647, 16.908], [8.787, 7.5, 16.482], [2.342, 7.156, 15.515], [8.331, 0.784, 23.757], [4.225, 9.533, 23.332], [6.888, 0.782, 22.232], [5.333, 1.481, 17.531], [6.94, 7.996, 15.336], [0.23, 7.312, 16.087], [3.485, 9.956, 11.369], [2.748, 2.533, 21.944], [2.752, 6.031, 21.943], [3.478, 0.922, 17.076], [5.521, 0.784, 23.704], [1.638, 0.782, 22.228], [0.517, 0.736, 15.883], [4.238, 4.906, 15.132], [8.0, 9.533, 21.949], [1.64, 7.782, 22.229], [3.653, 9.442, 16.787], [8.331, 7.78, 23.757], [0.272, 7.784, 23.701], [6.887, 4.282, 22.229], [8.118, 9.225, 14.337], [0.737, 9.525, 19.275], [5.693, 2.479, 19.369], [7.83, 2.358, 13.737], [8.884, 4.467, 17.557], [1.191, 8.156, 17.746], [0.42, 9.408, 15.135], [7.614, 2.67, 18.303], [9.024, 1.897, 19.898], [0.935, 0.937, 20.036], [2.016, 4.607, 15.84], [3.173, 8.9, 14.469], [6.642, 10.466, 13.361], [9.292, 1.137, 16.567], [6.307, 1.171, 15.188], [7.285, 0.717, 17.086], [9.961, 9.032, 13.062], [10.234, 3.245, 18.681], [7.649, 6.418, 14.107], [2.004, 1.726, 12.977], [10.463, 2.08, 13.889], [10.206, 6.984, 14.167], [5.15, 7.016, 16.382]]}, "structure_after_r2SCAN": {"cell_angstrom": [10.5, 10.5, 29.0], "elements": "Si O Si O O Si Si O Si O O O O Si O Si O O O O Si O Si O O Si Si Si O O O O Si O O Si O O O Si O O O Si O Si O O O O O O O Si Si O O O O O O O Si Si Si O Si O O Si O O O Hf O O O Hf Hf O Hf O O O O O O O O O O Hf O O O Hf O O O Hf O O O O O Hf O O O Hf O Hf O Hf Hf O Hf O O O O O Hf Hf O Hf Hf O O O Hf O Hf Hf O O Hf O O O Hf O Hf Hf O Yb O O O Gd O Gd Yb Yb O O Yb Gd O O Gd O O O", "tags": "00001100011011111111101000011110101011010100110101001100111000000000110012211121221212212221111111212211222122122122121112221111221221122122211111111111111111111111", "positions_angstrom": [[4.75, 7.036, 8.589], [2.42, 5.132, 5.843], [0.911, 1.338, 6.108], [9.968, 1.146, 5.339], [7.125, 1.232, 9.666], [7.062, 5.451, 9.2], [4.015, 5.354, 6.221], [6.361, 6.863, 8.799], [9.177, 10.267, 5.772], [10.038, 7.36, 9.488], [3.223, 2.172, 11.236], [8.077, 5.046, 7.942], [5.057, 3.02, 13.649], [4.192, 0.95, 10.911], [5.777, 4.688, 9.945], [8.369, 1.041, 10.736], [0.323, 4.939, 10.136], [1.882, 8.266, 12.533], [4.523, 0.786, 9.324], [1.662, 8.876, 9.778], [1.739, 4.906, 9.249], [4.184, 5.686, 7.83], [1.898, 9.343, 11.33], [8.884, 2.545, 8.054], [4.571, 6.675, 5.433], [6.017, 2.934, 6.196], [1.333, 4.062, 6.437], [3.944, 4.189, 13.467], [0.75, 10.395, 11.845], [2.39, 3.713, 13.45], [5.502, 0.916, 11.786], [9.097, 10.41, 7.412], [6.4, 2.692, 14.491], [2.568, 8.235, 5.452], [9.449, 4.486, 13.137], [8.727, 3.839, 7.081], [9.01, 2.397, 11.47], [2.53, 0.648, 14.782], [7.56, 3.459, 5.991], [9.678, 6.094, 10.437], [10.188, 4.301, 6.444], [4.415, 5.162, 12.256], [1.618, 2.688, 5.602], [0.97, 7.788, 8.805], [1.85, 6.439, 8.73], [9.156, 2.889, 13.011], [4.386, 8.223, 7.529], [9.471, 6.774, 11.926], [6.209, 0.022, 7.448], [9.646, 0.654, 9.795], [0.701, 8.116, 7.27], [10.209, 9.089, 5.252], [8.189, 10.396, 11.859], [9.01, 6.038, 13.386], [6.171, 10.5, 5.818], [0.667, 1.459, 7.708], [5.186, 8.829, 14.117], [3.001, 4.576, 10.178], [4.243, 6.863, 10.136], [5.818, 1.536, 5.357], [7.659, 10.104, 5.242], [1.819, 3.884, 7.958], [4.148, 8.184, 5.906], [5.887, 1.155, 8.558], [1.2, 8.951, 5.966], [4.926, 4.071, 5.804], [9.696, 1.158, 8.298], [5.078, 9.391, 5.317], [8.185, 5.499, 10.344], [4.383, 5.276, 10.632], [1.77, 10.483, 5.978], [5.759, 2.565, 7.767], [1.095, 7.748, 19.89], [3.804, 2.45, 23.065], [-0.196, 9.453, 21.476], [3.769, 6.914, 18.879], [3.25, 1.829, 18.815], [0.643, 5.926, 19.256], [6.47, 7.7, 21.962], [10.049, 5.077, 15.986], [3.807, 5.948, 23.064], [2.661, 0.7, 23.486], [1.199, 0.403, 17.503], [5.103, 7.698, 23.434], [6.525, 0.938, 19.789], [-0.194, 5.952, 21.476], [5.055, 9.452, 21.478], [6.702, 3.809, 15.642], [-0.149, 4.2, 23.431], [7.58, 2.45, 21.673], [7.583, 5.95, 21.671], [1.351, 2.451, 18.726], [6.584, 7.49, 19.762], [6.693, 8.974, 17.001], [1.436, 4.171, 19.831], [5.364, 5.927, 19.406], [6.218, 4.136, 19.926], [4.551, 4.331, 18.034], [7.911, 4.2, 23.484], [7.837, 7.819, 18.222], [5.052, 2.451, 21.478], [2.662, 7.701, 23.486], [8.995, 9.424, 18.755], [9.36, 6.25, 18.474], [-0.199, 2.449, 21.473], [9.056, 2.449, 23.061], [2.66, 4.2, 23.489], [1.591, 5.838, 17.484], [5.102, 4.199, 23.434], [9.059, 9.449, 23.064], [6.774, 5.867, 17.676], [9.055, 5.949, 23.061], [-0.146, 0.701, 23.433], [5.31, 5.065, 16.436], [1.219, 4.2, 21.96], [2.332, 9.451, 21.674], [3.003, 7.515, 17.182], [5.055, 5.949, 21.477], [1.734, 2.608, 16.612], [8.538, 7.475, 16.318], [2.075, 7.126, 15.341], [7.913, 0.702, 23.488], [3.806, 9.45, 23.063], [6.469, 0.7, 21.963], [5.042, 1.453, 17.223], [6.731, 7.896, 15.178], [-0.02, 7.11, 16.121], [3.319, 10.126, 11.453], [2.33, 2.451, 21.675], [2.333, 5.949, 21.674], [3.195, 0.866, 16.809], [5.102, 0.702, 23.435], [1.219, 0.699, 21.959], [0.228, 0.823, 15.708], [3.936, 4.85, 14.968], [7.581, 9.45, 21.68], [1.221, 7.7, 21.96], [3.405, 9.401, 16.623], [7.912, 7.697, 23.488], [-0.147, 7.701, 23.432], [6.468, 4.2, 21.96], [7.889, 9.116, 14.205], [0.414, 9.48, 19.034], [5.338, 2.427, 19.103], [7.681, 2.606, 13.546], [8.498, 4.357, 17.335], [0.956, 8.328, 17.471], [0.224, 9.529, 14.952], [7.29, 2.599, 18.085], [8.704, 1.746, 19.653], [0.644, 0.861, 19.822], [1.635, 4.522, 15.503], [2.995, 8.85, 14.345], [6.448, 10.353, 13.228], [9.027, 1.068, 16.48], [6.299, 1.145, 14.967], [6.999, 0.624, 16.935], [9.817, 8.999, 13.008], [9.914, 3.192, 18.459], [7.525, 6.328, 13.966], [1.897, 1.618, 12.789], [10.326, 2.093, 13.881], [10.097, 6.966, 14.164], [4.828, 6.984, 16.187]]}, "run_times": ["melt and quench of 2 cells with the learned potential PET-MAD, 64 runs (164 atoms): 2,868 to 4,470 s each on 4 vCPUs (AMD EPYC, Intel Xeon).", "r²SCAN relaxation in VASP, 128 runs (164 atoms): 917 to 5,126 s each on 16 vCPUs (AMD EPYC, Intel Xeon).", "HSE06 single point in VASP, 4 runs (164 atoms): 1,371 to 2,022 s each on 16 vCPUs (AMD EPYC, Intel Xeon)."]}